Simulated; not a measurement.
{"formula": "BaIrIn", "space_group": "C2/m", "property": "orbital make-up of the electronic states", "method": {"name": "r²SCAN, with Löwdin's projections of the states", "program": "our DFT code", "known_error": "In our tests on 61 crystals, our DFT code and VASP agreed within 0.05 eV on a centre and 1 point on a share nine times in ten, but another choice of orbitals often changes a share by 10 to 60% of itself, and typically moves a centre by 0.1 eV, or by 0.3 for an early metal's d and 0.7 for a metal's p."}, "notes": ["Our DFT code projects the states on free atoms' orbitals, made orthogonal by Löwdin's method, and our own script averages over energy, so counts and shares are approximate.", "A shell's centre is the mean energy of the middle 80% of its filled states, over all its element's atoms, and its marks are the means around their 10% and 90% points. Its count includes its share of the bonds, so a formally empty shell has one too.", "Energies are from the Fermi level, and states are counted down to −12 eV, or −17 for Ba 5p, In 5s and In 5p. A shell may have gaps between its marks, so its centre is a mean and needn't be a level. Weight in a distant band can pull a mark far out, and the centre too.", "Densities of states are of both spins, and are converged to about 5%, except beside narrow peaks and in dips. Those at the Fermi level are averaged over about 0.1 eV, so beside a steep edge they take in its tail.", "The rest of the states lies in shells that aren't named, such as most elements' outer s, or in no orbital, as between the atoms. Most metals' empty p shells aren't projected on, so their neighbours' counts and shares take in part of that weight.", "The empty d shell of Ba is projected on for the shares, and not for the counts.", "The d shell of Ba is wide enough to take in part of the neighbours' states, so its weight at the Fermi level can be too high.", "These states are calculated without spin–orbit coupling, which would split Ba 5p, In 5p and Ir 5d."], "values": {"filled_shells": {"Ba 5p": {"electrons_per_atom": 5.9, "centre_eV": -13.66, "lower_mark_eV": -13.9, "upper_mark_eV": -13.3}, "Ir 5d": {"electrons_per_atom": 8.2, "centre_eV": -2.43, "lower_mark_eV": -4.5, "upper_mark_eV": -0.7}, "In 5s": {"electrons_per_atom": 1.5, "centre_eV": -5.35, "lower_mark_eV": -7.2, "upper_mark_eV": -2.1}, "In 5p": {"electrons_per_atom": 2.4, "centre_eV": -1.99, "lower_mark_eV": -6.3, "upper_mark_eV": -0.3}}, "states_at_the_fermi_level_per_eV_per_atom": 0.57, "mean_states_per_eV_per_atom_in_ranges_from_the_fermi_level": {"−1.5 to 0 eV": 0.76, "−0.3 to 0 eV": 0.63, "0 to 0.3 eV": 0.53, "0 to 1.5 eV": 0.53}, "shares_at_the_fermi_level_percent": {"Ir 5d": 44, "In 5p": 33, "Ba 5d": 15, "In 5s": 1, "the rest": 7}, "states_at_the_fermi_level_per_eV_per_atom_of_its_element": {"Ba 5d": 0.26, "Ir 5d": 0.75, "In 5s": 0.02, "In 5p": 0.56}}, "structure": {"cell": {"a": 13.327, "b": 4.493, "c": 5.924, "beta": 100.86}, "sites": [["Ba", "4i", 0.1212, 0, 0.3435], ["Ir", "4i", 0.2139, 0, 0.9225], ["In", "4i", 0.4107, 0, 0.1647]], "relaxed_in": "r²SCAN", "starting_structure": "a calculated one from the Alexandria database"}, "ground_state": {"method": "r²SCAN", "program": "our DFT code", "energy_above_hull_meV_per_atom": 83, "magnetic_order": "none"}, "notes_on_the_results": {"notes": ["Within 1.5 eV of the Fermi level the density of states, per eV and atom and averaged over about 0.1 eV, is highest (1.31) at −0.50 eV. It stays above half of that from −0.72 to −0.12 eV. Within 1.5 eV of the Fermi level it is lowest (0.40) at +0.60 eV."]}, "run_times": {"this_property": ["Our DFT code, r²SCAN single point with density of states, 2 runs (6 atoms, 486 k-points, 3,072-point k-mesh for the density of states): 40 to 51 s each on 16 vCPUs (AMD EPYC).", "Of these, the runs added for the analysis of the shells (methods run: r²SCAN) used 11 vCPU-minutes.", "Of these, the runs added for the analysis of the Fermi level (methods run: r²SCAN) used 14 vCPU-minutes.", "A calculation may also rest on runs that weren't added for it."]}}